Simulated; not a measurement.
{"reaction": "[Zn(H₂O)₆]²⁺ + H₃SiO₄⁻ ⇌ [Zn(H₃SiO₄)(H₂O)₅]⁺ + H₂O", "what": "Binding of H₃SiO₄⁻, to give Zn(II) with 1 × silicate, at a net charge of +1", "ligand": {"name": "silicate", "as_a_neutral_molecule": "H₄SiO₄", "SMILES_without_its_movable_protons,_and_with_its_donors_numbered": "[O-:1][Si]([O-:2])([O-:3])[O-:4]"}, "about": "An equilibrium in water at 25 °C and infinite dilution, of the sort that decides what wet etches, cleans and polishes dissolve and keep in solution. A complex here has one central atom, and is given in its lowest form found, with whatever number of bound waters that has. Ions and ligands are crossed to fill series, so many of these species would really precipitate, polymerise or react further, or form too slowly to be seen, and none of that is considered.", "series": ["Binding of H₃SiO₄⁻, to give M(II) with 1 × silicate, at a net charge of +1", "Binding of L, with a charge of −1, to give Zn(II) with 1 × L, at a net charge of +1", "Binding of H₃SiO₄⁻, to give Zn(II) with n × silicate, at a net charge of +2 − n"], "method": {"solvent": "There are two models of the water, both inside a continuum. The fuller one gives each solute 12 explicit outer waters, beyond any that are bound to its centre. The other has no outer waters. The continuum has no hydrogen bonds, and hydrates small or highly charged ions too weakly, so without outer waters a reaction that neutralises charge is often too favourable by many powers of ten.", "structures": "The learned potential OrbMol-v2, with a cheap continuum and corrections from DFT, searched the number of bound waters, the donors, the protons' places, the shape and the conformation. The lowest forms were then relaxed in B3LYP-D4 by PySCF, in C-PCM water with SMD's radii, with def2-SVP on H to F, def2-TZVP on heavier atoms (less the main groups' f functions), and diffuse functions on N, chalcogens and halogens. They were ranked by their free energy in ωB97M-V, the main method, less 8 kJ/mol for each bound water, which is our estimate of its gain from outer waters. The lowest was given outer waters, as were any close second and any likely form with one or two more bound waters, which may last only among outer ones. The lowest of those was then taken, by that method and the potential's vibrations, or by DFT's own where those were in doubt. It's used in every method. The model with no outer waters uses the form from which that cluster was begun, which needn't be its own lowest. Except under its clusters, a species is described below as it is with no outer waters.", "outer_waters": "The learned potential searched about 250 arrangements of the outer waters on that form, and B3LYP-D4 relaxed the whole of the likeliest cluster in which the solute keeps its protons and ligands. Its vibrations are from one-sided differences of DFT's forces, less the potential's estimate of their anharmonic error. A solute X has the chemical potential of X(H₂O)₁₂, less that of (H₂O)₁₂ at a twelfth of the liquid's concentration. One minimum so stands for the liquid's many arrangements. Bound waters may come off as it relaxes, which leaves more than 12 outer ones, and those further ones are subtracted at water's own chemical potential. The solute's conformation isn't searched again among the waters, so it may keep an inner hydrogen bond that they would really open. A free ligand, or an ion with only water's ligands, usually has the mean of two or three independent searches. Any CCSD(T) value with outer waters is ωB97M-V's, plus what CCSD(T) changes in the reaction without them, in which each proton is for this counted as H₃O⁺ less H₂O. There is none if a species has another form among the waters.", "free_energies": "All methods share the terms for nuclear motion: a rigid rotor with B3LYP-D4's unscaled harmonic vibrations, from differences of its forces, with Grimme's free-rotor entropy for modes under about 100 cm⁻¹. Small imaginary wavenumbers, which waters' nearly free turns often give, count as real. The terms include the spin's multiplicity and the symmetry number, which for a complex and its clusters is that of its donors on the nearest ideal polyhedron, halved if it's chiral and its ligand isn't. A linear complex has the whole molecule's, if that is larger. Other forms, conformers and orbital degeneracy aren't counted. Solutes are at 1 mol/L, and water is the pure liquid.", "energies": "Final energies are single points by PySCF, in the def2-TZVPD basis with density fitting, in SMD's continuum of water at 25 °C, with SMD18's radii for Br and I and at least 2 Å for each metal. Elements past Kr have def2's scalar-relativistic core potentials, and there is no other relativity, no spin–orbit coupling and no counterpoise correction. The second continuum is C-PCM, with 1.2 times the van der Waals radii (1.32 Å for H, and at least 2.4 Å for metals) and no surface tensions. The values in a vacuum are on the same structures. There most ions with two or more negative charges don't bind their last electrons, which only the basis holds in. CCSD(T) is a composite estimate of its basis limit in a vacuum, with ωB97M-V's solvation energy added: Hartree–Fock in quadruple zeta, MP2's correlation extrapolated from triple and quadruple zeta (both by PySCF), and Psi4's DLPNO-CCSD(T) less its local MP2 in triple zeta, with its normal cut-offs, but for a tight one on pairs and looser ones on triples. The bases are jun-cc-pV(n+d)Z for H, B to F and Al to Cl, cc-pwCVnZ for the d block, and aug-cc-pwCVnZ less its highest diffuse shell for the heavier p block, with core potentials from Cu on. The d block's outer cores and the heavier p block's d shells are correlated, and other cores are frozen. On 14 small reactions of ours, the local approximation was 0.014 eV (0.6% of their mean size) from canonical CCSD(T) on average, and at most 0.04 eV (3%), and bound every complex a little too weakly.", "water": "With outer waters, a water molecule's chemical potential is the step from (H₂O)₁₂ to (H₂O)₁₃, by the means of about 16 searches of each. Without them, it's that of one molecule in the continuum, at 55.34 mol/L.", "properties": "Charges, spins and Wiberg's bond orders are of ωB97M-V's orbitals in SMD, in intrinsic atomic orbitals that are built on the free atoms' Hartree–Fock orbitals. The frontier levels are that calculation's too, where the lowest empty one is often a diffuse state, and the dipole is about the centre of mass.", "tests": "Of 464 species that were searched again with twice the starts, 13 came out over 14 kJ/mol lower with outer waters, which is 2.5 powers of ten in a constant, and 13 as much higher. The largest fall was 25 kJ/mol. Of 925 searches of outer waters on ions that had several, 1 ended over 25 kJ/mol above their middle one, or the lower of two. Such a stray is left out, but wouldn't be noticed in a complex with a ligand, which nearly always has only one. In 189 reactions with no outer waters, ωB97M-V/def2-QZVPPD was 2.9 kJ/mol from the main method on average (4.2% of their free energies' mean size). In 189 reactions with no outer waters, ωB97M-V by Psi4 was 0.9 kJ/mol from the main method on average (1.3% of their free energies' mean size).", "runs": "The runs below include those on rival forms, whose warnings needn't apply to the forms that are used."}, "results": [{"model": "with 12 outer waters", "equation": "[Zn(H₂O)₆]²⁺ + H₃SiO₄⁻ ⇌ [Zn(H₃SiO₄)(H₂O)₅]⁺ + H₂O", "known_error": "Against 553 binding constants that were measured, or follow from measured constants, ωB97M-V's values with 12 outer waters were 2.5 powers of ten off on average (50% of their mean size), with a mean error of +1.8. The other methods' average misses were: PBE0-D3(BJ) 3.3, r²SCAN-D4 2.9, CCSD(T) 2.5 (on 131). Between like-charged cases that differ only in the ion or the ligand, the 2741 changes were off by 67% of their measured mean size, and 92% of the 1754 of a power of ten or more had the right sign. Within one oxidation state, the 2708 changes were off by 67% of their measured mean size, and 92% of the 1736 of a power of ten or more had the right sign. The check of ωB97M-V, whose marks were 2 powers of ten, 50% and 85%, was missed. For the 270 with a ligand that we class, like this one, as binding by one donor, the mean error was +0.3, with a standard deviation of 1.9. For the 137 with this case's charges, the mean error was +1.3, with a standard deviation of 2.0. For the 45 with this ion, the mean error was +2.7, with a standard deviation of 2.1. For the 5 with this ligand, the mean error was −0.6, with a standard deviation of 1.7.", "scatter": "Independent searches of one solute's outer waters scatter by about 6 kJ/mol, which here is a standard deviation of about 1.3 in the value.", "log₁₀ K of binding": {"ωB97M-V": 3.3, "PBE0-D3(BJ)": 3.2, "r²SCAN-D4": 3.1, "CCSD(T)": 3.5}, "agreement": "The 4 methods agree in sign, and span 0.4, or 12% of ωB97M-V's value. They share the structures and the model of the water, whose errors aren't in that spread."}, {"model": "with no outer waters", "equation": "[Zn(H₂O)₆]²⁺ + H₃SiO₄⁻ ⇌ [Zn(H₃SiO₄)(H₂O)₅]⁺ + H₂O", "known_error": "Against 553 binding constants that were measured, or follow from measured constants, ωB97M-V's values with no outer waters were 9.3 powers of ten off on average (185% of their mean size), with a mean error of +9.3. The other methods' average misses were: PBE0-D3(BJ) 10.0, r²SCAN-D4 10.1, LC-ωPBE-D3(BJ) 10.4, CCSD(T) 9.1 (on 188). Between like-charged cases that differ only in the ion or the ligand, the 2741 changes were off by 121% of their measured mean size, and 93% of the 1754 of a power of ten or more had the right sign. Within one oxidation state, the 2708 changes were off by 120% of their measured mean size, and 93% of the 1736 of a power of ten or more had the right sign. The check of ωB97M-V, whose marks were 2 powers of ten, 50% and 85%, was missed. For the 270 with a ligand that we class, like this one, as binding by one donor, the mean error was +6.9, with a standard deviation of 5.1. For the 137 with this case's charges, the mean error was +7.7, with a standard deviation of 4.2. For the 45 with this ion, the mean error was +8.0, with a standard deviation of 5.3. For the 5 with this ligand, the mean error was +8.7, with a standard deviation of 4.0.", "log₁₀ K of binding": {"ωB97M-V": 9.4, "PBE0-D3(BJ)": 9.9, "r²SCAN-D4": 10.1, "LC-ωPBE-D3(BJ)": 9.6, "CCSD(T)": 9.6}, "agreement": "The 5 methods agree in sign, and span 0.7, or 7% of ωB97M-V's value. They share the structures and the model of the water, whose errors aren't in that spread.", "in_another_continuum": {"ωB97M-V in C-PCM": 15.4}}], "free_energy's_parts_kJ_per_mol": {"ωB97M-V energy in a vacuum": -956.9, "ωB97M-V SMD solvation": 874.3, "B3LYP-D4 nuclear motion, with spin and symmetry": 29.1, "total with no outer waters": -53.5, "ωB97M-V change to the model with outer waters": 34.5, "total with 12 outer waters": -19.0}, "species": [{"species": "[Zn(H₂O)₆]²⁺", "spin": "singlet", "coordination_number": 6, "shape": "octahedral", "bonds_to_the_centre": [{"donor": "H₂O", "B3LYP-D4_lengths_Å": [2.12, 2.12, 2.121, 2.125, 2.128, 2.128], "ωB97M-V_bond_orders": [0.11, 0.11, 0.11, 0.11, 0.11, 0.11]}], "ωB97M-V_charges_e": {"Zn": 1.58, "H₂O, on average": 0.07}, "most_positive_proton": {"on": "O", "ωB97M-V_charge_e": 0.436, "B3LYP-D4_bond_length_Å": 0.971}, "ωB97M-V_levels_eV": {"highest filled": -12.048, "lowest empty": 0.319}, "ωB97M-V_dipole_D": 6.14, "ωB97M-V_SMD_solvation_energy_kJ_per_mol": -912.2, "CCSD_T1_diagnostic": 0.0096, "B3LYP-D4_zero_point_energy_kJ_per_mol": 382.4, "B3LYP-D4_symmetric_stretch_of_the_bonds_to_the_centre_cm⁻¹": 347, "symmetry_number": 24, "searched": {"relaxations by the learned potential": 264, "constitutions ranked by DFT": 9, "forms that DFT began to relax": 6}, "other_forms": [{"form": "[Zn(H₂O)₅]²⁺", "spin": "singlet", "shape": "trigonal bipyramidal", "donors": {"H₂O": 5}, "free_energy_above_it_with_no_outer_waters_kJ_per_mol": {"ωB97M-V": 15.4, "PBE0-D3(BJ)": 12.4, "r²SCAN-D4": 18.5, "LC-ωPBE-D3(BJ)": 10.0}}], "its_clusters_with_outer_waters": [{"hydrogen_bonds_given_to_the_outer_waters": 12, "hydrogen_bonds_taken_from_them": 5, "ωB97M-V_charge_on_them_e": 0.56, "B3LYP-D4_bonds_to_the_centre_Å": {"H₂O": [2.102, 2.126, 2.15, 2.161, 2.169, 2.171]}, "ωB97M-V_chemical_potential_less_that_with_no_outer_waters_kJ_per_mol": -14.2}, {"hydrogen_bonds_given_to_the_outer_waters": 12, "hydrogen_bonds_taken_from_them": 5, "ωB97M-V_charge_on_them_e": 0.54, "B3LYP-D4_bonds_to_the_centre_Å": {"H₂O": [2.125, 2.137, 2.139, 2.141, 2.162, 2.184]}, "ωB97M-V_chemical_potential_less_that_with_no_outer_waters_kJ_per_mol": -15.3}, {"hydrogen_bonds_given_to_the_outer_waters": 11, "hydrogen_bonds_taken_from_them": 4, "ωB97M-V_charge_on_them_e": 0.56, "B3LYP-D4_bonds_to_the_centre_Å": {"H₂O": [2.119, 2.123, 2.126, 2.138, 2.162, 2.198]}, "ωB97M-V_chemical_potential_less_that_with_no_outer_waters_kJ_per_mol": -17.9}]}, {"species": "H₃SiO₄⁻", "spin": "singlet", "the_ligands'_movable_protons_are_on": {"O": 3}, "most_positive_proton": {"on": "O", "ωB97M-V_charge_e": 0.409, "B3LYP-D4_bond_length_Å": 0.968}, "ωB97M-V_most_negative_donor's_charge_e": -1.24, "ωB97M-V_levels_eV": {"highest filled": -9.673, "lowest empty": 0.75}, "ωB97M-V_dipole_D": 2.56, "ωB97M-V_SMD_solvation_energy_kJ_per_mol": -328.1, "CCSD_T1_diagnostic": 0.0133, "B3LYP-D4_zero_point_energy_kJ_per_mol": 118.1, "symmetry_number": 3, "searched": {"relaxations by the learned potential": 176, "constitutions ranked by DFT": 1, "forms that DFT began to relax": 5}, "its_clusters_with_outer_waters": [{"hydrogen_bonds_given_to_the_outer_waters": 3, "hydrogen_bonds_taken_from_them": 6, "ωB97M-V_charge_on_them_e": -0.26, "ωB97M-V_chemical_potential_less_that_with_no_outer_waters_kJ_per_mol": -28.3}, {"hydrogen_bonds_given_to_the_outer_waters": 3, "hydrogen_bonds_taken_from_them": 6, "ωB97M-V_charge_on_them_e": -0.26, "ωB97M-V_chemical_potential_less_that_with_no_outer_waters_kJ_per_mol": -24.0}, {"hydrogen_bonds_given_to_the_outer_waters": 3, "hydrogen_bonds_taken_from_them": 6, "ωB97M-V_charge_on_them_e": -0.25, "ωB97M-V_chemical_potential_less_that_with_no_outer_waters_kJ_per_mol": -29.5}]}, {"species": "[Zn(H₃SiO₄)(H₂O)₅]⁺", "spin": "singlet", "coordination_number": 6, "shape": "octahedral", "opposite_each_other": ["H₂O and H₂O", "H₂O and H₂O", "H₂O and O of H₃SiO₄"], "bonds_to_the_centre": [{"donor": "O of H₃SiO₄", "B3LYP-D4_lengths_Å": [1.988], "ωB97M-V_bond_orders": [0.17]}, {"donor": "H₂O", "B3LYP-D4_lengths_Å": [2.15, 2.156, 2.166, 2.187, 2.187], "ωB97M-V_bond_orders": [0.11, 0.1, 0.1, 0.1, 0.1]}], "ωB97M-V_charges_e": {"Zn": 1.57, "H₃SiO₄": -0.78, "H₂O, on average": 0.04}, "the_ligands'_movable_protons_are_on": {"O": 3}, "most_positive_proton": {"on": "O", "ωB97M-V_charge_e": 0.432, "B3LYP-D4_bond_length_Å": 0.971}, "ωB97M-V_levels_eV": {"highest filled": -10.61, "lowest empty": 0.343}, "ωB97M-V_dipole_D": 9.07, "ωB97M-V_SMD_solvation_energy_kJ_per_mol": -335.2, "CCSD_T1_diagnostic": 0.0109, "B3LYP-D4_zero_point_energy_kJ_per_mol": 447.2, "symmetry_number": 4, "searched": {"relaxations by the learned potential": 660, "constitutions ranked by DFT": 50, "forms that DFT began to relax": 10}, "other_forms": [{"form": "[Zn(H₃SiO₄)(H₂O)₄]⁺", "spin": "singlet", "shape": "trigonal bipyramidal", "donors": {"O of H₃SiO₄": 1, "H₂O": 4}, "the_ligands'_movable_protons_are_on": {"O": 3}, "free_energy_above_it_with_no_outer_waters_kJ_per_mol": {"ωB97M-V": 6.4, "PBE0-D3(BJ)": 2.8, "r²SCAN-D4": 9.5, "LC-ωPBE-D3(BJ)": 0.5}}], "B3LYP-D4_harmonic_wavenumbers_cm⁻¹": "48 55 71 73 82 96 112 113 124 126 128 136 143 170 177 200 206 213 251 263 276 277 284 316 321 326 348 369 389 398 401 407 426 461 512 531 536 544 550 746 767 783 802 823 873 899 917 1041 1574 1577 1582 1592 1592 3451 3516 3752 3753 3754 3800 3801 3804 3806 3810 3829 3829 3830", "B3LYP-D4_atoms_Å": "Zn 0.000 0.000 0.000; O -0.858 0.268 -3.447; Si -1.988 -0.417 -2.436; O -1.211 -1.025 -1.198; O -2.952 -1.479 -3.246; O -2.990 0.855 -2.050; O 1.368 1.102 1.241; O 1.384 -1.643 0.180; O -1.336 1.731 0.068; O -0.878 -0.646 1.872; O 1.104 0.929 -1.643; H 1.002 1.340 2.108; H 0.563 0.765 -2.451; H -3.872 0.650 -1.702; H -2.024 1.643 -0.629; H 2.298 -1.384 0.383; H -0.942 -1.612 1.948; H 1.959 0.500 -1.808; H -0.892 2.576 -0.107; H 1.665 1.938 0.848; H 1.442 -2.182 -0.625; H -1.158 0.794 -4.203; H -2.607 -2.371 -3.405; H -1.787 -0.323 1.987", "its_clusters_with_outer_waters": [{"hydrogen_bonds_given_to_the_outer_waters": 9, "hydrogen_bonds_taken_from_them": 7, "ωB97M-V_charge_on_them_e": 0.26, "B3LYP-D4_bonds_to_the_centre_Å": {"O of H₃SiO₄": [2.019], "H₂O": [2.118, 2.178, 2.184, 2.196, 2.199]}, "ωB97M-V_chemical_potential_less_that_with_no_outer_waters_kJ_per_mol": -17.6}], "the_first_cluster's_B3LYP-D4_atoms_Å": "Zn 0.000 0.000 0.000; O -0.717 -0.001 -3.590; Si -1.964 -0.316 -2.541; O -1.310 -0.928 -1.224; O -3.116 -1.258 -3.231; O -2.723 1.138 -2.262; O 1.405 1.212 1.174; O 1.274 -1.644 0.397; O -1.188 1.833 -0.002; O -1.090 -0.583 1.793; O 1.189 0.694 -1.714; H 1.148 1.174 2.135; H 0.657 0.471 -2.512; H -3.709 1.111 -2.314; H -1.895 1.734 -0.675; H 2.175 -1.335 0.639; H -1.222 -1.576 1.806; H 2.046 0.197 -1.809; H -0.612 2.550 -0.349; H 1.366 2.147 0.914; H 1.407 -2.208 -0.399; H -0.820 0.671 -4.321; H -2.977 -2.245 -3.244; H -1.981 -0.200 1.791; O -2.665 -3.908 -3.134; H -2.035 -3.908 -2.369; H -2.143 -4.212 -3.892; O -1.501 3.491 -3.195; H -2.005 2.730 -2.831; H -0.710 3.546 -2.616; O 1.713 -3.102 -1.898; H 2.202 -3.929 -2.023; H 1.358 -2.842 -2.791; O 3.456 -0.776 -1.900; H 3.732 -0.657 -0.966; H 3.010 -1.648 -1.911; O 0.451 0.762 3.640; H 1.018 0.189 4.179; H -0.163 0.153 3.169; O -1.028 -3.519 -0.978; H -0.095 -3.652 -1.236; H -1.145 -2.522 -1.075; O -0.938 1.963 -5.380; H -1.073 2.647 -4.673; H -0.085 2.177 -5.787; O -1.425 -3.236 1.722; H -0.743 -3.695 2.235; H -1.232 -3.454 0.775; O 3.669 -0.306 0.846; H 3.040 0.421 1.056; H 4.280 -0.371 1.595; O -5.338 0.386 -2.613; H -4.868 -0.394 -2.972; H -5.804 0.770 -3.372; O 0.698 -2.276 -4.251; H 1.390 -2.059 -4.893; H 0.229 -1.426 -4.078; O 0.652 3.347 -1.390; H 1.082 2.474 -1.554; H 1.359 3.975 -1.181"}], "run_times": ["a search by a learned potential (OrbMol-v2, with a cheap continuum), with single points by B3LYP-D4 in C-PCM water in PySCF, 3 runs (3 to 22 atoms): 18 to 226 s each on 8 vCPUs (AMD EPYC).", "relaxation of the likeliest forms by B3LYP-D4 in C-PCM water, in PySCF, 3 runs (19 to 24 atoms): 110 to 671 s each on 8 vCPUs (AMD EPYC).", "a search by a learned potential (OrbMol-v2, with a cheap continuum), with single points and forces by B3LYP-D4 in C-PCM water in PySCF (19 atoms): 164 s on 8 vCPUs (AMD EPYC).", "relaxation of the likeliest forms by B3LYP-D4 in C-PCM water, in PySCF, 2 runs (3 to 8 atoms): 17 to 177 s each on 4 vCPUs (AMD EPYC).", "vibrations by B3LYP-D4 in C-PCM water, in PySCF, 2 runs (3 to 8 atoms): 5 to 91 s each on 4 vCPUs (AMD EPYC).", "def2-TZVPD single points in PySCF, in four functionals in SMD water, and in ωB97M-V also in C-PCM and a vacuum, 12 runs (3 to 24 atoms): 11 to 954 s each on 4 vCPUs (AMD EPYC, Intel Xeon).", "vibrations by B3LYP-D4 in C-PCM water, in PySCF, 4 runs (16 to 24 atoms): 155 to 869 s each on 16 vCPUs (AMD EPYC).", "a search of outer waters by a learned potential (OrbMol-v2, with a cheap continuum), 7 runs (44 to 60 atoms): 609 to 1,092 s each on 32 vCPUs (AMD EPYC, Intel Xeon).", "relaxation with outer waters by B3LYP-D4 in C-PCM water, in PySCF, 6 runs (44 to 55 atoms): 348 to 768 s each on 16 vCPUs (AMD EPYC, Intel Xeon).", "vibrations with outer waters by B3LYP-D4 in C-PCM water, in PySCF, 12 runs (44 to 60 atoms): 1,371 to 2,712 s each on 32 vCPUs (AMD EPYC, Intel Xeon).", "def2-TZVPD single points in PySCF, in three functionals in SMD water, 6 runs (44 to 55 atoms): 546 to 1,275 s each on 16 vCPUs (AMD EPYC, Intel Xeon).", "a search by a learned potential (OrbMol-v2, with a cheap continuum), with single points by B3LYP-D4 in C-PCM water in PySCF (24 atoms): 437 s on 16 vCPUs (AMD EPYC).", "a search by a learned potential (OrbMol-v2, with a cheap continuum), with single points and forces by B3LYP-D4 in C-PCM water in PySCF, 2 runs (24 atoms): 255 to 348 s each on 16 vCPUs (Intel Xeon).", "relaxation with outer waters by B3LYP-D4 in C-PCM water, in PySCF (60 atoms): 1,040 s on 32 vCPUs (AMD EPYC).", "def2-TZVPD single points in PySCF, in three functionals in SMD water (60 atoms): 1,065 s on 32 vCPUs (AMD EPYC)."]}